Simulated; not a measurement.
{"formula": "InTe2", "space_group": "Cmcm", "property": "relaxed structure and formation energy", "method": {"name": "r²SCAN+rVV10", "program": "dft", "known_error": "On compounds with a large volume per atom in our tests, it missed measured formation enthalpies by 0.06 eV per atom and volumes by 1.7% on average. Its competing phases and elements may have used any of our builds. Put on one zero, their energies agreed within 0.13 meV per atom in nine of ten, but about one magnetic run in fifty ended in another state."}, "notes": ["The values with spin–orbit coupling rest on a further run, with no atom moved. All the others leave it out.", "The hull is built from a list of measured and predicted phases of these elements, in the same method. Most of those were relaxed by a learned potential and then loosely by DFT, which in a few left the potential's cell as it was.", "The states at the Fermi level are averaged over about 0.1 eV.", "A label such as Te1 counts that element's sites, in the structure's order.", "The formation energy is relative to fcc In and trigonal Te.", "Our list of phases has no other structure of this formula, so none was compared."], "caution": "Some of these results are doubtful; see the notes after them.", "values": {"formation_energy_eV_per_atom": -0.287, "energy_above_hull_meV_per_atom": 67, "cohesive_energy_eV_per_atom": 2.84, "band_gap_eV": 0.0, "states_at_fermi_level_per_eV_per_atom": 0.25, "unenhanced_sommerfeld_coefficient_mJ_per_K2_per_mol_of_atoms": 0.6, "density_g_per_cm3": 6.65, "volume_Å3_per_atom": 30.79, "magnetic_order": "none", "formation_energy_with_spin_orbit_eV_per_atom": -0.288, "band_gap_with_spin_orbit_eV": 0.0, "states_at_fermi_level_with_spin_orbit_per_eV_per_atom": 0.27, "dimensions_of_bonding": 3, "is_polar": false, "nearest_neighbours_Å": {"In–Te": 2.97, "Te–Te": 3.01}, "neighbours": {"In": "6 Te (2 at 2.97, 2 at 3.01 and 2 at 3.02 Å) [InTe₆ octahedron, angles 84 to 96°]", "Te1": "2 Te at 3.01 Å and 2 In at 3.02 Å", "Te2": "4 In (2 at 2.97 and 2 at 3.01 Å)"}, "lowest_mixture_of_other_formulas": [{"formula": "In2Te5", "space_group": "I4/m", "share_of_atoms": 0.583, "formation_energy_eV_per_atom": -0.309, "structure_is_by_analogy": true}, {"formula": "In2Te3", "space_group": "Cc", "share_of_atoms": 0.417, "formation_energy_eV_per_atom": -0.42, "structure_is_from": "our own calculations"}], "energy_above_that_mixture_meV_per_atom": 67}, "structure": {"cell": {"a": 4.268, "b": 14.565, "c": 5.943}, "sites": [["In", "4c", 0, 0.1635, 0.25], ["Te", "4c", 0, 0.5165, 0.25], ["Te", "4c", 0, 0.8053, 0.25]], "relaxed_in": "r²SCAN+rVV10", "before_relaxation": {"source": "a calculated one from the Alexandria database", "space_group": "Cmcm", "cell": {"a": 4.382, "b": 13.793, "c": 6.181}, "sites": [["In", "4c", 0, 0.1618, 0.25], ["Te", "4c", 0, 0.5068, 0.25], ["Te", "4c", 0, 0.8109, 0.25]]}}, "notes_on_the_results": {"notes": ["DFT reaches this structure both by itself and after a learned potential has taken the relaxation's first steps. No distortion of lower symmetry was looked for, except any that an order of spins or orbitals brings, so the crystal may be unstable against one.", "In a separate calculation of its elastic constants at 0 K, a strain lowered the structure's energy, so it came out mechanically unstable. These values are for it undistorted.", "Through its 6 Te, In shares edges with 6 In, and corners with 2 In (In–Te–In 163°).", "No moments survive from a start with parallel spins.", "Its electrons could fill whole bands, but these overlap the next by at least 0.85 eV."]}, "run_times": {"relaxation_and_ground_state": ["The learned potential PET-MAD, first guess at the structure, which DFT may not use (6 atoms): 11 s on 4 vCPUs (Intel Xeon).", "r²SCAN+rVV10 single point, 5 runs (6 atoms): from 5 s (162 k-points, light settings) to 20 s (480 k-points) on 4 vCPUs, summing to 62 s.", "r²SCAN+rVV10 relaxation, 3 runs (6 atoms): from 11 s (72 k-points, 5 steps) to 24 s (480 k-points, 5 steps) on 4 vCPUs, summing to 57 s.", "r²SCAN+rVV10 single point with band energies (6 atoms, 240 k-points, bands at 238 k-points): 19 s on 4 vCPUs (Intel Xeon 6975P-C).", "r²SCAN+rVV10 single point with density of states (6 atoms, 135 k-points, 1,080-point k-mesh for the density of states): 10 s on 4 vCPUs (Intel Xeon 6975P-C).", "r²SCAN+rVV10+SOC single point with density of states (6 atoms, 135 k-points, 1,080-point k-mesh for the density of states): 3 s on one H100 GPU.", "Together these used 11 vCPU-minutes and 3 s of an H100."]}}